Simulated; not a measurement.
{"formula": "Ba2GeSi3", "space_group": "Fmmm", "property": "optical response and colour of a metal", "method": {"name": "r²SCAN", "program": "dft", "known_error": "In our tests on 21 metals, its reflectance near 633 nm missed the measured one by 4 percentage points in the median, but by 19 to 28 in copper, TiN and AuAl₂, and in an earlier test by 38 in VN."}, "notes": ["The spectrum is that of independent particles, without local fields or spin–orbit coupling. The free electrons' damping isn't calculated, but taken as 0.1 eV. The transitions between bands are smeared by 0.1 eV, and their lifetimes, which would smooth peaks and dips, are left out.", "A reflectance is a flat surface's at normal incidence, and the colour is that of its mirror reflection in daylight. They and ε are means over polarisations. The film is free-standing and has that mean ε, and the sunlight is AM1.5G. The sphere is far smaller than the wavelength, and a value for a range is a mean over photon energy. The dip is the lowest clear local minimum from 390 to 750 nm, and its place is only rough.", "The lowest plasmon is taken as the first energy at which ε₁ rises through zero with an ε₂ under 2, or under 5 if that zero is sharp. The strongest peak of energy loss can lie far higher. Over 8 eV ε₁ often grazes zero, so the plasmon can be many eV wide, and another zero could have counted. Its energy hasn't been tested against measurement."], "structure": {"cell": {"a": 8.762, "b": 10.07, "c": 14.302}, "sites": [["Ba", "8f", 0.25, 0.25, 0.25], ["Ba", "8h", 0, 0.2485, 0], ["Ge", "8i", 0, 0, 0.165], ["Si", "8i", 0, 0, 0.3387], ["Si", "16n", 0.2397, 0, 0.4167]], "relaxed_in": "r²SCAN", "starting_structure": "a calculated one from the Alexandria database"}, "values": {"unscreened_plasma_energy_of_free_electrons_eV": 4.29, "least_unscreened_plasma_energy_over_polarisations_eV": 2.23, "polarisation_of_plasmon_and_onset": "along a", "lowest_plasmon_eV": 11.78, "interband_onset_eV": null, "reflectance_percent": {"450 nm": 40, "550 nm": 40, "633 nm": 46, "650 nm": 46}, "permittivity_at_633_nm": {"ε1": -3.8, "ε2": 8.8}, "dip_in_reflectance": {"wavelength_nm": 390, "reflectance_percent": 36}, "interband_ε2": {"0.5 eV": 44, "0.75 eV": 41, "1 eV": 34, "1.25 eV": 21, "1.5 eV": 12, "2 eV": 8.4, "3 eV": 7.7, "5 eV": 7.3}, "plasmonic_quality_−ε1/ε2_at_633_nm": 0.43, "colour_CIELAB": {"L*": 70, "a*": 6, "b*": 3, "C*": 6}, "sunlight_absorbed_by_an_opaque_piece_percent": 45, "daylight_through_a_10_nm_film_percent": 51, "width_of_hyperbolic_range_eV": 0.14, "absorption_of_a_small_sphere_in_water_um2_per_um3": {"400 to 700 nm": 21, "700 to 1350 nm": 8.7}, "mean_interband_ε2_from_800_to_2500_nm": 30}, "ground_state": {"method": "r²SCAN", "program": "dft", "energy_above_hull_meV_per_atom": 81, "magnetic_order": "none"}, "notes_on_the_results": {"notes": ["The free electrons' plasma energy is 4.29 eV (5.6 along a, 2.2 along b and 4.4 along c). The plasmon is given for light polarised along a, where the crystal conducts best. With the transitions between bands, the lowest plasmon lies at 11.78 eV, where that polarisation's ε₁ rises through zero and ε₂, with the free electrons' part, is 0.42.", "Up to 8 eV, the mean ε₂ of the transitions between bands has a local peak of 9.9 at 3.7 eV. For light polarised along a, the ε₂ of the transitions between bands is already over 1 at 0.3 eV, the lowest energy that is looked at, so no onset is given. A clear window, in which it stays under 1 just above the plasmon, is looked for only where the plasmon lies under 5 eV.", "At 633 nm, by axis, ε is −13 + 11i along a, 1.7 + 3.8i along b and −0.40 + 11i along c. Depending on the polarisation, it reflects 72% along a, 20% along b and 45% along c, a contrast of 51 points by the unrounded values.", "The absorption of a small sphere of it in water has no strong, clear peak between 0.5 and 5 eV, but rises to 67 μm² per μm³ by 5 eV. The sphere's plasmon needs ε₁ near −3.5 and a small ε₂.", "From 2.13 eV to 2.27 eV the crystal is hyperbolic: ε₁ is negative for one polarisation and positive for another, and in both larger in size than ε₂. The loss matters least at 2.18 eV, where ε is −9.1 + 7.8i along a, 3.9 + 3.3i along b and −0.77 + 8.3i along c. Its lower end is set by the positive ε₁, and just beyond it ε is 3.3 + 3.3i along b. Its upper end is set by the negative ε₁, and just beyond it ε is −7.1 + 7.2i along a."]}, "run_times": {"this_property": ["r²SCAN single point with independent-particle optics (12 atoms, 180 k-points, 156 bands, k·p interpolation between the k-points): 2.5 min on 4 vCPUs (AMD EPYC)."]}}